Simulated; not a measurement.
{"formula": "ThAu", "space_group": "Cmcm", "property": "magnetic moments under pressure", "method": {"name": "r²SCAN, from cells of slightly less and more volume with the shape and atoms relaxed, at 0 K", "program": "dft", "known_error": "In our tests of r²SCAN on three strongly magnetic metals, the net moment's fall with pressure was within 12% of the measured one in two of them, but three times too small in YFe₂, and in 29 crystals whose d ln m/d ln V was 1 or more, another meta-GGA found no magnetic order in half, and typically differed by a factor of two in the rest."}, "notes": ["The values leave out spin–orbit coupling."], "caution": "Some of these results are doubtful; see the notes after them.", "values": {"log_moment_slope_with_log_volume": 2.09, "hydrostatic_bulk_modulus_GPa": 94.6}, "structure": {"cell": {"a": 3.891, "b": 11.809, "c": 4.588}, "sites": [["Th", "4c", 0, 0.1445, 0.25], ["Au", "4c", 0, 0.4209, 0.25]], "relaxed_in": "r²SCAN", "starting_structure": "a calculated one from the Materials Project"}, "ground_state": {"method": "r²SCAN", "program": "dft", "energy_above_hull_meV_per_atom": 0, "magnetic_order": "ferromagnetic", "kind_of_order_is_decided_in_this_method": false}, "notes_on_the_results": {"notes": ["With 0.5% less and more volume (steps of 0.005 in ln V), and the shape and atoms relaxed, in the same magnetic order, the pressure changes by +0.472 and −0.473 GPa, which is a bulk modulus of 94.6 GPa. Each 1% of volume changes a by 0.49%, b by 0.29% and c by 0.22%.", "The integral of the spin density's size, which is 0.27 μB per atom, changes by −1.26% when squeezed and by +0.84% when stretched, so d ln m/d ln V is 2.09. The net moment changes by −0.0066 and +0.0045 μB per formula unit.", "The usual steps of 2%, with a looser tolerance on the forces, were set aside, since their pressures changed unevenly and their spin densities changed unevenly. That may be the crystal's own response, in which case these results hold only for small changes of volume, or it may be numerical, as where a run ends in a higher electronic state. The moment's slope differs over twofold between the two steps, so it is rough.", "Its elastic constants didn't settle whether the structure is mechanically stable, and these results are for it with its symmetry kept.", "The three cells that give the values were all relaxed in the DFT code. The run times, inputs and messages also cover those of the larger steps.", "The remaining notes are on the crystal's structure and ground state.", "The magnetic order is undecided, since the lowest states are too close to rank with confidence. DFT often gives a metal weak moments that the real one lacks, so this one's may not be real."]}, "run_times": {"this_property": ["r²SCAN relaxation in a fixed cell, 8 runs (4 atoms, 1,920 k-points, spin-polarised): from 33 s (1 step) to 3.5 min (11 steps) on 16 vCPUs (AMD EPYC), summing to 11 min.", "r²SCAN relaxation in a fixed cell, 3 runs (4 atoms, 1,920 k-points, spin-polarised): from 2.2 min (1 step) to 4.3 min (2 steps) on 4 vCPUs (Intel Xeon), summing to 9.0 min.", "Together these used 3.5 vCPU-hours."]}}